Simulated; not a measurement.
{"reaction": "SnMe3(NHtBu) → SnMe3 + NHtBu", "what": "Loss of NHtBu from (tert-butylamido)trimethyltin as a radical, in the gas", "ligands": {"Me": "methyl", "NHtBu": "tert-butylamido"}, "about": "Each species is calculated as one uncharged molecule in vacuum, in its lowest form found, whatever its form in a real solid, liquid or vapour. Molecules are chosen to fill series, and some have never been made.", "series": ["Loss of NHtBu from MMe3(NHtBu) as a radical, in the gas", "Loss of X from SnMe3X as a radical, in the gas", "Loss of NHtBu from Sn(NHtBu)Z3 as a radical, in the gas"], "method": {"program": "The DFT code, in Gaussian basis sets, with all electrons and scalar relativity (X2C).", "structures": "Shapes, conformers and spins were searched with the learned potential OrbMol-v2. The lowest few of each spin were then relaxed in PBE0-D3(BJ), which also gave the harmonic vibrations. That used x2c-TZVPPall on C and H, and the energies' basis on other atoms.", "energies": "Single points on those structures, each with a search for lower electronic states, in x2c-TZVPPall (quadruple zeta from K on) with added diffuse functions, and with no counterpoise correction. Open shells are unrestricted, and so is a singlet where that lowers it. Each species has the spin that is lowest in ωB97M-V, which is the main method. ωB97M(2) is a double hybrid.", "CCSD(T)": "On restricted Hartree–Fock orbitals, in x2c-TZVPPall, plus MP2's change on going to x2c-QZVPPall with added diffuse functions. Hf to Hg instead have cc-pwCVTZ-PP and cc-pwCVQZ-PP, with core potentials. The valence is correlated, with any shells just under it, and the rest is frozen. It isn't extrapolated to a complete basis.", "thermal_terms": "An ideal gas at 1 bar, of rigid rotors with PBE0-D3(BJ)'s unscaled harmonic vibrations. The entropy of modes under about 100 cm⁻¹ is damped by Grimme's formula. Only one conformer counts, so entropies and free energies of floppy molecules are rough. All the methods share these terms, and the spin–orbit shift.", "charges_and_bond_orders": "Intrinsic charges and spin populations come from the DFT code's own form of intrinsic atomic orbitals, and bond orders are Wiberg–Mayer indices in similar orbitals.", "spin_orbit_coupling": "Its shift is that of self-consistent two-component PBE0, in a triple-zeta basis with spin–orbit core potentials on heavy atoms. A light degenerate radical has its first-order lowering instead, and a free F, Cl or Br atom has its hydride's shift plus that lowering (an atom's from the DFT code's built-in PBE atom)."}, "check_against_measurements": "This reaction counts as unchecked, as the check had too few cases like it. On 36 measured main-group bond enthalpies (nearly all to H, halogens or alkyls, and none of them to Ga or In), ωB97M-V is off by a mean of 10 kJ/mol (3.1%), and passes the marks that were set beforehand.", "check_of_the_search": "Of 139 random reactions that were searched again, with 2.5 times the effort and other random starts, 0 of 263 species and 2 of 32 saddles came out over 4 kJ/mol lower. The largest fall in a barrier was 41 kJ/mol (13%). The reaction enthalpies moved by a mean of 0.1 kJ/mol (0.04%). That leaves out 1 whose repeat hadn't ended.", "products_less_reactants": {"enthalpy_at_298_K_kJ_per_mol": {"ωB97M-V": 299.8, "PBE0-D3(BJ)": 284.8, "r²SCAN-D4": 271.8, "ωB97M(2)": 306.9, "CCSD(T)": 305.4}, "agreement": "The 5 values agree on its sign. They span 35 kJ/mol, or 12% of ωB97M-V's.", "its_parts_kJ_per_mol": {"ωB97M-V electronic energy": 311.5, "spin–orbit shift": -0.4, "PBE0-D3(BJ) zero-point energy": -12.7, "heating to 298 K": 1.3}, "PBE0-D3(BJ)_entropy_at_298_K_J_per_mol_K": 187, "ωB97M-V_Gibbs_energy_at_1_bar_kJ_per_mol": {"298 K": 244, "500 K": 204, "700 K": 165}, "D3(BJ)_dispersion's_part_of_PBE0's_value_kJ_per_mol": 18.6}, "the_broken_bond_in_PBE0-D3(BJ)": {"ligand": "NHtBu", "distances_Å": {"Sn–N": 2.043}, "bond_order": 0.82, "relaxed_force_constant_N_per_m": 252, "ligand's_intrinsic_charge_e": -0.38, "ligand's_Bader_charge_e": -0.56, "electronic_energy_to_part_the_unrelaxed_fragments_kJ_per_mol": 302, "their_relaxation_afterwards_kJ_per_mol": {"the rest": -3, "the ligand": -4}}, "ceilings_on_the_rate": {"method": "A rough ceiling, as no path was searched: the equilibrium constant, times the rate at which the two products would rejoin if every collision of hard spheres 5 Å across did so, and at most kT/h. A barrier to rejoining, a change of spin or the need to line up makes the real rate lower, perhaps by powers of ten. It's the forward rate alone, in the high-pressure limit, so a small molecule at a reactor's pressure can be far slower, and a surface far faster. The rates aren't checked against measurements, and an error of 10 kJ/mol changes one 8-fold at 300 °C. The methods share their entropies, whose error can be tenfold too, and isn't in the spread.", "200 °C": {"log10_of_the_rate_per_s": {"ωB97M-V": -13.4, "PBE0-D3(BJ)": -11.8, "r²SCAN-D4": -10.3, "ωB97M(2)": -14.2, "CCSD(T)": -14.0}, "spread_across_methods_in_powers_of_ten": 3.9, "in_ωB97M-V": {"set_by": "the products' parting", "ΔH_kJ_per_mol": 298, "log10_of_the_prefactor_of_exp(−ΔH/RT)_per_s": 19.5}}, "300 °C": {"log10_of_the_rate_per_s": {"ωB97M-V": -7.6, "PBE0-D3(BJ)": -6.3, "r²SCAN-D4": -5.1, "ωB97M(2)": -8.3, "CCSD(T)": -8.1}, "spread_across_methods_in_powers_of_ten": 3.2, "in_ωB97M-V": {"set_by": "the products' parting", "ΔH_kJ_per_mol": 297, "log10_of_the_prefactor_of_exp(−ΔH/RT)_per_s": 19.5}}, "400 °C": {"log10_of_the_rate_per_s": {"ωB97M-V": -3.6, "PBE0-D3(BJ)": -2.4, "r²SCAN-D4": -1.4, "ωB97M(2)": -4.1, "CCSD(T)": -4.0}, "spread_across_methods_in_powers_of_ten": 2.7, "in_ωB97M-V": {"set_by": "the products' parting", "ΔH_kJ_per_mol": 296, "log10_of_the_prefactor_of_exp(−ΔH/RT)_per_s": 19.4}}}, "species": [{"species": "SnMe3(NHtBu)", "name": "(tert-butylamido)trimethyltin", "formula": "C7H19NSn", "spin": "singlet", "starts_relaxed": {"by the learned potential": 32, "by DFT, until clearly higher": 2}, "in_PBE0-D3(BJ)": {"bonds_to_the_centre": [{"ligand": "Me", "count": 2, "distances_Å": {"Sn–C": 2.142}, "bond_order": 0.86, "relaxed_force_constant_N_per_m": 215, "ligand's_intrinsic_charge_e": -0.29}, {"ligand": "Me", "count": 1, "distances_Å": {"Sn–C": 2.153}, "bond_order": 0.84, "relaxed_force_constant_N_per_m": 205, "ligand's_intrinsic_charge_e": -0.3}, {"ligand": "NHtBu", "count": 1, "distances_Å": {"Sn–N": 2.043}, "bond_order": 0.82, "relaxed_force_constant_N_per_m": 252, "ligand's_intrinsic_charge_e": -0.38}], "angles_degrees": {"C–Sn–C": [110, 111, 112], "C–Sn–N": [103, 108, 114]}, "centre's_charge_e": {"intrinsic": 1.26, "Bader": 1.75}, "dipole_moment_D": 0.72, "highest_filled_level_eV": -6.07, "orbital_gap_eV": 5.68, "zero_point_energy_kJ_per_mol": 644.8, "entropy_at_298_K_J_per_mol_K": 518, "strongest_harmonic_infrared_bands_[cm⁻¹,km/mol]": [[535, 75], [777, 170], [1259, 104], [3035, 70], [3112, 85]], "atoms_Å": "Sn 0.000 0.000 0.000; C -0.053 -1.583 -1.442; H 0.155 -2.541 -0.966; H 0.699 -1.397 -2.208; H -1.033 -1.633 -1.916; C -1.723 -0.113 1.286; H -2.642 -0.075 0.702; H -1.721 0.717 1.993; H -1.705 -1.050 1.845; C 1.812 -0.032 1.143; H 1.928 -0.991 1.649; H 2.667 0.120 0.484; H 1.800 0.758 1.894; C -1.851 3.182 -0.614; C -0.971 2.469 -1.644; C -0.397 3.500 -2.613; C -1.814 1.468 -2.422; N 0.144 1.762 -1.024; H -2.670 3.728 -1.091; H -2.283 2.465 0.087; H -1.258 3.899 -0.041; H 0.216 3.007 -3.368; H -1.191 4.061 -3.112; H 0.233 4.216 -2.079; H -2.276 0.735 -1.754; H -1.199 0.932 -3.147; H -2.620 1.973 -2.956; H 0.748 2.416 -0.543"}}, {"species": "SnMe3", "name": "trimethyltin", "formula": "C3H9Sn", "spin": "doublet", "⟨S²⟩_in_ωB97M-V": 0.752, "starts_relaxed": {"by the learned potential": 16, "by DFT, until clearly higher": 1}, "in_PBE0-D3(BJ)": {"bonds_to_the_centre": [{"ligand": "Me", "count": 3, "distances_Å": {"Sn–C": 2.164}, "bond_order": 0.91, "relaxed_force_constant_N_per_m": 194, "ligand's_intrinsic_charge_e": -0.28}], "angles_degrees": {"C–Sn–C": [108]}, "centre's_charge_e": {"intrinsic": 0.84, "Bader": 1.14}, "centre's_intrinsic_spin_population": 0.81, "dipole_moment_D": 0.38, "highest_filled_level_eV": -5.3, "orbital_gap_eV": 2.93, "zero_point_energy_kJ_per_mol": 280.2, "entropy_at_298_K_J_per_mol_K": 373, "strongest_harmonic_infrared_bands_[cm⁻¹,km/mol]": [[513, 70], [776, 134], [3052, 39], [3145, 23], [3166, 16]], "atoms_Å": "Sn 0.000 0.000 0.000; C 1.465 -0.328 1.559; H 2.473 -0.183 1.174; H 1.284 0.391 2.361; H 1.377 -1.337 1.961; C -1.965 -0.223 0.880; H -2.063 0.494 1.698; H -2.096 -1.230 1.273; H -2.740 -0.026 0.140; C 0.196 2.050 -0.667; H -0.552 2.279 -1.426; H 0.046 2.709 0.191; H 1.188 2.225 -1.080"}}, {"species": "NHtBu", "name": "tert-butylaminyl radical", "formula": "C4H10N", "smiles": "CC(C)(C)[NH]", "spin": "doublet", "⟨S²⟩_in_ωB97M-V": 0.754}], "run_times": ["search over shapes, conformers and spins, with the learned potential OrbMol-v2, 3 runs (13 to 28 atoms): 44 to 231 s each on 4 vCPUs (AMD EPYC).", "PBE0-D3(BJ) relaxations and vibrations, in the DFT code (28 atoms): 316 s on 16 vCPUs (AMD EPYC).", "single points in four functionals, with PBE0's charges and bond orders, in the DFT code (28 atoms): 142 s on 16 vCPUs (AMD EPYC).", "PBE0-D3(BJ) relaxations and vibrations, in the DFT code, 2 runs (13 to 15 atoms): 48 to 248 s each on 4 vCPUs (AMD EPYC).", "single points in four functionals, with PBE0's charges and bond orders, in the DFT code, 2 runs (13 to 15 atoms): 65 to 102 s each on 4 vCPUs (AMD EPYC).", "PBE0 single points without and with spin–orbit coupling, in the DFT code (28 atoms): 23 s on 8 vCPUs (AMD EPYC).", "CCSD(T) in a triple-zeta basis, and MP2 in a quadruple-zeta one, in the DFT code (28 atoms): 33 s on one H200.", "PBE0 single points without and with spin–orbit coupling, in the DFT code, 2 runs (13 to 15 atoms): 35 to 109 s each on 4 vCPUs (AMD EPYC).", "CCSD(T) in a triple-zeta basis, and MP2 in a quadruple-zeta one, in the DFT code, 2 runs (13 to 15 atoms): 133 to 183 s each on 16 vCPUs (AMD EPYC).", "PBE0-D3(BJ) single points of the two unrelaxed fragments, in the DFT code (13 atoms): 10 s on 8 vCPUs (AMD EPYC)."]}